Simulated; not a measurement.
{"formula": "GaC5NH5I3", "space_group": "P-1", "property": "refractive index and optical absorption", "method": {"name": "r²SCAN+rVV10 by independent particles, moved to HSE06's gap, without excitons, local fields, phonons or spin–orbit coupling", "program": "dft", "known_error": "In our tests on three crystals of molecules or rare-gas atoms the refractive index was 6 to 9% too high, partly because their relaxed cells are denser than the measured ones."}, "notes": ["Local fields, which are strong in a molecule or a molecular ion, would lower the index most along its bonds, and can halve the birefringence. If p, d or f levels of I form a band edge, spin–orbit coupling mixes them, which can brighten a weak or forbidden transition, though not one that parity forbids, and can shrink the spread between polarisations.", "The onsets rest on HSE06's gap, which is too narrow in such crystals, and leave out excitons, which lower a real edge and so take back much of that error, or reverse it. In our two tests, that gap lay 0.3 and 0.4 eV above the measured edge of absorption.", "Coordinates of k are in the reciprocal axes of the conventional cell.", "The remaining notes are on the crystal's structure and ground state.", "In a crystal of molecules, the gap in r²SCAN+rVV10 was typically 35 to 45% narrower than by G₀W₀ in our tests.", "With spin–orbit coupling a gap in r²SCAN+rVV10 is usually too narrow, so it needn't be nearer the real one than the gap without."], "caution": "Some of these results are doubtful; see the notes after them.", "structure": {"cell": {"a": 7.166, "b": 8.897, "c": 9.736, "alpha": 74.27, "beta": 79.43, "gamma": 67.91}, "sites": [["N", "2i", 0.2118, 0.4282, 0.2705], ["H", "2i", 0.0646, 0.3689, 0.1395], ["H", "2i", 0.2902, 0.0733, 0.1748], ["H", "2i", 0.3708, 0.4685, 0.4058], ["H", "2i", 0.3893, 0.8232, 0.5487], ["H", "2i", 0.4286, 0.0255, 0.6671], ["Ga", "2i", 0.0389, 0.6685, 0.2164], ["C", "2i", 0.1879, 0.3205, 0.2073], ["C", "2i", 0.3134, 0.1561, 0.2283], ["C", "2i", 0.36, 0.3764, 0.3571], ["C", "2i", 0.4683, 0.1021, 0.3166], ["C", "2i", 0.4914, 0.2138, 0.3821], ["I", "2i", 0.0503, 0.8071, 0.4092], ["I", "2i", 0.2066, 0.765, 0.9745], ["I", "2i", 0.3128, 0.3293, 0.7944]], "relaxed_in": "r²SCAN+rVV10", "starting_structure": "a measured one from the Crystallography Open Database"}, "values": {"refractive_index_at_long_wavelengths": 1.89, "electronic_permittivity": 3.56, "refractive_index_at_589_nm": 1.94, "refractive_index_at_589_nm_by_polarisation": {"at 45° from b": 1.87, "at 49° from a": 1.91, "at 38° from c": 2.04}, "birefringence_at_long_wavelengths": 0.158, "birefringence_at_589_nm": 0.178, "abbe_number": 21, "onset_of_direct_absorption_at_1_per_μm_eV": 3.93, "onset_above_band_gap_eV": 0.06, "onset_of_direct_absorption_at_10_per_μm_eV": 4.44, "direct_absorption_at_589_nm_per_μm": 0, "efficiency_of_an_ideal_solar_cell_0.5_μm_thick_by_direct_absorption_percent": 0.1}, "ground_state": {"method": "r²SCAN+rVV10", "program": "dft", "energy_above_hull_meV_per_atom": 135, "magnetic_order": "none"}, "notes_on_the_results": {"notes": ["Every transition is moved up by 0.77 eV, which makes the least direct gap 3.88 eV, as in HSE06. That is also its band gap, to within 0.02 eV.", "The transition across r²SCAN+rVV10's least direct gap, at a point near k = (0.26, 0.28, 0.5), is weak: its Kane energy 2|p|²/m is 0.04 eV, as a mean over polarisations. The first transition at that point whose mean Kane energy is 1 eV or more lies 1.65 eV higher.", "Some polarisation reaches 1 per μm at 3.88 eV, and at 4.06 eV all of them do, a spread of 0.18 eV. The first polarisation lies at 38° from c and the last at 36° from a, 53° apart.", "Up to 11 eV, the mean ε₂, smoothed by 0.1 eV, has peaks of 3.3 at 5.6 eV, 4.7 at 6.5 eV, 5.4 at 7.3 eV and 3.9 at 9.6 eV.", "Spin–orbit coupling, which is left out, narrows the least direct gap by 0.19 eV, and may move the onsets by as much."]}, "run_times": {"this_property": ["HSE06 single point with band energies (30 atoms, 12 k-points, bands at 8 k-points): 44 s on 16 vCPUs (Intel Xeon).", "r²SCAN+rVV10 single point with independent-particle optics (30 atoms, 36 k-points, 202 bands, k·p interpolation between the k-points): 40 s on 16 vCPUs (Intel Xeon).", "r²SCAN+rVV10 single point with independent-particle optics (30 atoms, 36 k-points, 1 k-point for the optics, 52 empty bands): 58 s on 16 vCPUs (Intel Xeon).", "Together these used 38 vCPU-minutes."]}}